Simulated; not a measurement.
{"formula": "ZrOS", "space_group": "P2_13", "property": "point defect", "of": {"defect": "interstitial O"}, "method": {"name": "r²SCAN supercell at one k-point, searched from several starting structures in PBEsol, relaxed in VASP, given its energies by single points in our DFT code, corrected for its size, and set against HSE06's band edges", "program": "VASP 6.6.1 for the supercells' structures, with our DFT code for their energies, our DFT code for the band edges and the permittivity, and pydefect 0.10.1 for the correction", "known_error": "This sort of defect wasn't checked systematically, but donors' levels deeper than 0.1 eV were 0.4 eV from measured ones on average, and anion vacancies' 0.6 eV; formation energies were 0.5 eV off for Schottky and Frenkel pairs, nearly all in halides, and a like calculation of neutral oxygen vacancies was 0.8 eV off. All those tests but the oxygen vacancies' had VASP's energies for the supercells, and not our DFT code's. The cells weren't relaxed again in our DFT code, which would usually change the energies only slightly. A capture's relaxation and emission peak are more sensitive to that."}, "notes": ["O₂ is taken as no richer than at 1000 K and 1 bar, and all else is at 0 K.", "The remaining notes are on the crystal's structure and ground state.", "The gap in r²SCAN is typically 20 to 30% too narrow, by our tests."], "caution": "Some of these results are doubtful; see the notes after them.", "values": {"host_band_gap_eV": 3.54, "stable_charges": [2, 1, 0, -2], "transition_levels": [{"charges": "+2/+1", "above_valence_band_eV": 0.4, "below_conduction_band_eV": 3.14}, {"charges": "+1/0", "above_valence_band_eV": 0.56, "below_conduction_band_eV": 2.98}, {"charges": "0/-2", "above_valence_band_eV": 2.73, "below_conduction_band_eV": 0.81}], "formation_energy_with_fermi_level_at_valence_band_top_eV": {"+2": 1.83, "+1": 2.23, "0": 2.79, "-1": 5.93, "-2": 8.26}, "formation_energy_with_fermi_level_in_mid_gap_eV": 2.79, "growth_for_these_energies": {"favours_the_defect": "most", "chemical_potentials_from_elements_at_0_K_eV": {"O": -2.94}, "in_equilibrium_with": ["solid ZrO₂ from the Materials Project", "solid ZrS₃ from the Materials Project"]}, "opposite_growth": {"chemical_potentials_from_elements_at_0_K_eV": {"O": -4.62}, "in_equilibrium_with": ["solid ZrO₂ from the Materials Project", "solid Zr₂S₃ (structure by analogy)"], "adds_to_formation_energy_eV": 1.68}, "unpaired_electrons": {"+2": 0, "+1": 1, "0": 0, "-2": 0}, "capture_of_a_carrier": {"charge_before": -2, "captures": "hole", "zero_phonon_line_eV": 2.33, "relaxation_energy_eV": 1.24, "mean_phonon_energy_meV": null, "huang_rhys_factor": null, "classical_barrier_to_nonradiative_capture_eV": null, "emission_peak_if_radiative_eV": 1.08, "emission_width_at_300_K_eV": 0.64}}, "structure": {"cell": {"a": 5.723}, "sites": [["Zr", "4a", 0.3213, 0.3213, 0.3213], ["O", "4a", 0.905, 0.905, 0.905], ["S", "4a", 0.5821, 0.5821, 0.5821]], "relaxed_in": "r²SCAN", "starting_structure": "a measured one from the Crystallography Open Database"}, "ground_state": {"method": "r²SCAN", "program": "our DFT code", "energy_above_hull_meV_per_atom": 0, "magnetic_order": "none"}, "notes_on_the_results": {"notes": ["Charges from +2 to −2 were calculated, in a supercell of 48 atoms whose images lie 9.9 Å apart. There, at one mean-value k-point, away from Γ, VASP relaxed 16 defect structures with PBEsol, and then, with r²SCAN, the best at each charge that the defect held. A relaxation stops, often at its first step in the second functional, once it is predicted to gain under 4 meV more in the first or 8 meV in the second, and that gain is counted. One that runs out of steps may have up to 50 meV left. The size correction (after Kumagai and Oba) uses a static permittivity of 16.9.", "Aligned by the mean electrostatic potential, HSE06's valence-band top lies 0.42 eV below r²SCAN's, and its conduction-band bottom 0.27 eV above r²SCAN's, whose gap is 2.85 eV with the supercell's settings. Unless it is said below, a deep level stays put while those edges move, so its depth changes by that edge's shift.", "The formation energies and levels are from single points in our DFT code with r²SCAN, at the same k-point, on the structures that VASP relaxed: the perfect cell's and the defect's at charges of +2, +1, 0, −1 and −2, and also as the trapped hole distorts it. The elements' energies are our DFT code's too, as the chemical potentials are. The structures, the spins, the orbitals that decide which states count and the relaxation that follows a capture are VASP's. So are r²SCAN's own gap and band edges above.", "The level (0/−2) takes more than one electron at once (negative U), and there the charge −1 lies 0.41 eV higher.", "At a charge of −2, it has 3 Zr at 2.21 Å, 1 O at 2.20 Å and 3 S at 2.60 Å, and one O atom has moved 1.1 Å away from it. At a charge of 0, it has 1 S at 1.64 Å. At a charge of +1, with one unpaired electron and 47% of the atoms' spin on one S, it has 1 S at 1.60 Å, and one S atom has moved 0.7 Å away from it. At a charge of +2, it has 1 S at 1.70 Å, and one O atom has moved 1.4 Å away from it.", "From its element at 0 K, whatever else that would form, it costs 2.94 eV less.", "At a charge of −2 the defect can capture a hole from the valence-band top, which frees 2.33 eV. The atoms then rearrange, by 14.1 amu^½ Å in mass-weighted distance, and give 1.24 eV to phonons, so the emission peaks at 1.08 eV. Of that relaxation, 0.19 eV is the correction for the cell's size, mostly for the ions' polarisation beyond it. The motion and its forces are only those within the cell. An atom moves by 1.5 Å or more, so that distance is too long if a like site lies nearer. By the forces that set off that motion, the phonons' mean energy is 34 meV, and so the Huang–Rhys factor is 36. That makes the band 0.48 eV wide at half its height in the cold, and 0.64 eV at 300 K. The two states' parabolas cross 0.24 eV up, which is the classical barrier to capture without light. Any error in HSE06's gap passes into these energies. This capture is at the level (−1/−2), 2.33 eV above the valence-band top and 1.22 eV below the conduction-band bottom. That isn't among the levels above, since the state at a charge of −1 misses being stable by 0.41 eV where it comes nearest. In that state, with one unpaired electron and 73% of the atoms' spin on one S, one Zr and one O, it has 1 S at 1.85 Å and 2 Zr at 2.07 Å, and one S atom has moved 0.9 Å away from it. One pair of parabolas doesn't describe so long a move, so the phonons' energy, the Huang–Rhys factor and the barrier can't be trusted. In our tests in GaN, this method's emission peaks were 0.15 to 0.9 eV too low.", "The level (+2/+1) lies inside r²SCAN's own valence band, and would leave the gap if it moved with that edge to HSE06's. The charge +1 is stable by only 0.08 eV, which is within this method's error, so it may not be stable at all. Each charge's spin was chosen at a k-point that splits degenerate levels, and in PBEsol unless another came close there, so a higher one may be the true one. Only its likeliest places were calculated, so a lower one may have been missed. Only the nearest neighbours are listed, so longer bonds may be left out. HSE06 often makes so wide a gap too narrow, by a few tenths of an eV or, in the widest, by over 2 eV, so levels may lie further from one edge or both than is given, and one just inside the true gap may be missed. The edges' error also passes into the formation energies of charged states, and of those with a shallow or localised carrier.", "The remaining notes are on the crystal's structure and ground state.", "An estimate puts this formula's other structure higher. It rests on a stored DFT result in our DFT code's r²SCAN+rVV10, shifted by a fit to the scale of our DFT code's r²SCAN. Only the shift depends on a structure that a learned potential relaxed."]}, "run_times": {"this_property": ["Our DFT code, r²SCAN single point, 8 runs: from 7 s (12 atoms, 54 k-points) to 44 s (49 atoms, 1 k-point, spin-polarised, charged cell) on 4 vCPUs, summing to 3.5 min.", "Our DFT code, HSE06 single point with band energies (12 atoms, 54 k-points, bands at 3 k-points): 35 s on 16 vCPUs (AMD EPYC).", "Our DFT code, r²SCAN single point with band energies, 2 runs (12 atoms, 5×5×5 k-mesh): 8 s (bands at 4 k-points) and 29 s (bands at 14 k-points) on 4 vCPUs.", "Our DFT code, r²SCAN DFPT Γ-point phonons, permittivity and Born charges with their ground state (12 atoms, 54 k-points, further k-points of its own for the field's response): 15 s on 16 vCPUs (AMD EPYC).", "pydefect, finite-size charge corrections, 25 runs: 2 to 4 s each on 4 vCPUs, summing to 53 s.", "Its runs, timed or not, include those on the perfect crystal, and any on an element, but not those behind its hull of competing phases."]}}